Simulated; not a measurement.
{"formula": "WSiO5", "space_group": "C2/c", "property": "surface energy and band edges", "of": {"face": "(1 1 0)", "termination": "Si, with 2 O at 0.40 Å beneath it as cut"}, "method": {"name": "r²SCAN on a slab, with HSE06 for the band edges that are marked so", "program": "dft", "known_error": "In our tests on ten faces, ionisation energies were on average 0.4 eV off in HSE06 and 0.8 in r²SCAN, and up to 1.1 and 1.7 too low (MgO), and seven faces' affinities 0.3 and 0.4 eV off on average, and up to 0.9 and 1.2; the surface energy is untested."}, "notes": ["The band edges are the crystal's own, and leave out the face's states in the gap.", "The cut breaks 5.5 Si–O (1.61 Å) bonds per nm², for the two new faces together.", "The slab is bare and stoichiometric. A learned potential (PET-OMat) chose its cut and starting positions, from which r²SCAN relaxed it, with its middle held. A reconstruction may have been missed.", "The values leave out spin–orbit coupling.", "The remaining notes are on the crystal's structure and ground state.", "The gap in r²SCAN is typically 20 to 30% too narrow, by our tests."], "caution": "Some of these results are doubtful; see the notes after them.", "structure": {"cell": {"a": 7.431, "b": 7.417, "c": 7.341, "beta": 119.5}, "sites": [["W", "4a", 0, 0, 0], ["Si", "4e", 0, 0.3775, 0.25], ["O", "4e", 0, 0.9345, 0.25], ["O", "8f", -0.001, 0.2457, 0.072], ["O", "8f", 0.2054, 0.5005, 0.3517]], "relaxed_in": "r²SCAN", "starting_structure": "a calculated one from the Alexandria database", "slab": {"atoms": 70, "thickness_A": 24.4, "surface_cell": {"a": 5.25, "b": 7.34, "gamma": 110.4}}}, "values": {"surface_energy_J_per_m2": 0.98, "ionisation_energy_eV": 8.43, "electron_affinity_eV": 5.54, "ionisation_energy_hse06_eV": 9.25, "electron_affinity_hse06_eV": 5.39, "gap_at_face_eV": 2.71, "filled_surface_states_above_valence_top_eV": 0.19, "tensile_surface_stress_averaged_over_directions_N_per_m": -3.1, "outer_atoms_move_out_from_slab_middle_A": {"Si": -1.1}}, "ground_state": {"method": "r²SCAN", "program": "dft", "energy_above_hull_meV_per_atom": 62, "magnetic_order": "none"}, "notes_on_the_results": {"notes": ["Relaxing forms new Si–O bonds of 1.72 Å in place of severed ones.", "It moves Si atoms by up to 1.2 Å, so the values are of a face that has rearranged, and may no longer end as it was cut.", "The surface stress isn't converged with thickness: a thinner slab gives -1.9 N/m."]}, "run_times": {"this_property": ["The learned potential PET-OMat, first guess at the structure, which DFT may not use (14 atoms): 9 s on 4 vCPUs (AMD EPYC).", "The learned potential PET-OMat, screening and relaxations of candidate slabs, 4 runs (at most 128 atoms): from 1.9 min (1 face) to 28 min (13 faces) on 16 vCPUs (AMD EPYC), summing to 39 min.", "r²SCAN relaxation in a fixed cell, 5 runs (cell with vacuum): from 30 s (42 atoms, 12 k-points, 10 steps) to 66 s (70 atoms, 12 k-points, 9 steps) on 16 vCPUs, summing to 3.8 min.", "r²SCAN relaxation in a fixed cell (56 atoms, 9 k-points, cell with vacuum, 8 steps): 2.2 min on 4 vCPUs (Intel Xeon).", "r²SCAN single point, 9 runs: from 6 s (14 atoms, 60 k-points) to 67 s (42 atoms, 12 k-points, cell with vacuum) on 4 vCPUs, summing to 4.6 min.", "r²SCAN single point, 11 runs: from 12 s (56 atoms, 4 k-points, cell with vacuum) to 13 min (140 atoms, 44 k-points, cell with vacuum) on 16 vCPUs, summing to 29 min.", "r²SCAN single point with band energies, 3 runs (cell with vacuum): from 59 s (84 atoms, 9 k-points, bands at 20 k-points) to 87 s (84 atoms, 9 k-points, bands at 16 k-points) on 16 vCPUs (Intel Xeon), summing to 3.6 min.", "r²SCAN single point with band energies, 2 runs (14 atoms, bands at 1 k-point): 5 s (45 k-points) and 13 s (54 k-points) on 4 vCPUs (Intel Xeon).", "HSE06 single point with band energies (14 atoms, 54 k-points, bands at 2 k-points): 12 s on 16 vCPUs (AMD EPYC).", "HSE06 single point, 3 runs (cell with vacuum): from 62 s (56 atoms, 4 k-points) to 75 s (42 atoms, 6 k-points) on 16 vCPUs (Intel Xeon), summing to 3.4 min.", "Together these used 22 vCPU-hours.", "These runs were for 5 cuts of its faces together."]}}